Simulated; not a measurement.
{"formula": "HgO", "space_group": "P3_221", "property": "Seebeck coefficient against doping and temperature", "of": {"carriers": "holes"}, "method": {"name": "Boltzmann equation at a constant relaxation time, on HSE06's bands with spin–orbit coupling, as our own script fitted them to its levels and r²SCAN's", "program": "The DFT code and BoltzTraP2 26.3.1", "known_error": "In our only tests with gaps over 1 eV in r²SCAN, on three oxides and TiCoSb, whose gaps reach 2.2 eV, it fell short of all 14 measured coefficients, typically by a third. Our checks add no k-points between the lines that a note describes, so a value can occasionally be off by several times what they show, above all where many bands cross near an edge, as in a supercell."}, "notes": ["Each mass is that of one parabolic band with as many holes and the same conductivity or Seebeck coefficient.", "The values without an axis are for grains of all orientations side by side.", "While one sign of carrier conducts, the coefficient depends on how the relaxation time changes with energy, and not on its length. The second set of values has scattering in proportion to the density of states, which in doped crystals missed measurements by more, nearly always falling short, and sometimes had the wrong sign.", "Doping only moves the Fermi level in the static crystal's bands, which is crude at 10²¹ per cm³. Phonon drag and polarons are left out, and whether the crystal can be so doped or so heated isn't calculated.", "The remaining notes are on the crystal's structure and ground state.", "The gap in r²SCAN+rVV10 is typically 20 to 30% too narrow, by our tests."], "caution": "Some of these results are doubtful; see the notes after them.", "structure": {"cell": {"a": 3.567, "c": 8.732}, "sites": [["Hg", "3a", 0.2426, 0, "2/3"], ["O", "3b", 0.537, 0, "1/6"]], "relaxed_in": "r²SCAN+rVV10", "starting_structure": "a calculated one from the Materials Project"}, "values": {"net_doping_per_cm3": [1e+18, 1e+19, 1e+20, 1e+21], "seebeck_coefficient_microvolt_per_K": {"300 K": [675, 478, 286, 130], "600 K": [779, 581, 384, 196], "900 K": [821, 623, 424, 229]}, "seebeck_coefficient_with_scattering_by_density_of_states_microvolt_per_K": {"300 K": [596, 398, 207, 69], "600 K": [706, 508, 312, 136], "900 K": [766, 568, 370, 182]}, "seebeck_coefficient_by_axis_microvolt_per_K": {"a": {"300 K": [672, 474, 283, 127], "600 K": [774, 576, 379, 191], "900 K": [816, 617, 419, 223]}, "c": {"300 K": [679, 482, 290, 135], "600 K": [786, 587, 390, 202], "900 K": [828, 629, 431, 235]}}, "conductivity_over_relaxation_time_1e18_per_ohm_m_s": {"300 K": [0.017, 0.17, 1.7, 15], "600 K": [0.014, 0.14, 1.4, 13], "900 K": [0.012, 0.12, 1.1, 11]}, "conductivity_over_relaxation_time_by_axis_1e18_per_ohm_m_s": {"a": {"300 K": [0.015, 0.15, 1.5, 13], "600 K": [0.012, 0.12, 1.2, 11], "900 K": [0.0096, 0.096, 0.95, 8.9]}, "c": {"300 K": [0.021, 0.21, 2.1, 19], "600 K": [0.018, 0.18, 1.8, 17], "900 K": [0.016, 0.16, 1.6, 15]}}, "fermi_level_below_the_valence_band_top_eV": {"300 K": [-0.13, -0.07, -0.01, 0.08], "600 K": [-0.34, -0.22, -0.1, 0.04], "900 K": [-0.56, -0.39, -0.21, -0.01]}, "conductivity_mass_in_electron_masses": {"300 K": [1.7, 1.7, 1.7, 1.9], "600 K": [2.0, 2.0, 2.0, 2.1], "900 K": [2.4, 2.4, 2.5, 2.6]}, "seebeck_mass_in_electron_masses": {"300 K": [4.1, 4.1, 4.2, 5.0], "600 K": [4.6, 4.6, 4.6, 4.6], "900 K": [4.2, 4.2, 4.2, 4.1]}, "highest_power_factor_over_relaxation_time_1e10_W_per_m_K2_s": {"300 K": 26, "600 K": 50, "900 K": 57}, "doping_at_that_power_factor_per_cm3": {"300 K": 1e+21, "600 K": 1e+21, "900 K": 1e+21}, "seebeck_coefficient_at_that_power_factor_microvolt_per_K": {"300 K": 130, "600 K": 196, "900 K": 229}, "gap_of_these_bands_eV": 2.41}, "ground_state": {"method": "r²SCAN+rVV10", "program": "dft", "energy_above_hull_meV_per_atom": 0, "magnetic_order": "none"}, "notes_on_the_results": {"notes": ["The bands are r²SCAN's, corrected by a fit to HSE06's own levels at 55 k-points. Near the edges the fit misses a point that is left out of it by about 4 meV, on average.", "The bands have a gap of 2.41 eV, against a gap of 1.56 eV in r²SCAN with spin–orbit coupling.", "Within 0.3 eV of their top, the valence bands have maxima at a point near k = (0.21, 0, 0.4) (6 valleys, with one spin), at a point near k = (0.24, 0, 0.35) (6 valleys, with one spin, 0.05 eV lower), at H (2 valleys, 0.10 eV lower), at a point near k = (0, 0, 0.27) (2 valleys, with one spin, 0.13 eV lower) and further off at other points. Here k is in the reciprocal axes of the conventional cell. Valleys with a barrier of under 15 meV between them count as one. Where the coupling parts the spins, a valley that is named for a point may lie beside it. Where two bands cross, the interpolation can make the crossing look like a valley.", "The sums count the calculated bands' states within 1.2 eV of the band edges, with BoltzTraP2's limit on the Fermi function's argument (fd._FD_XMAX) set to 60. For the second set, our script finds the mean squared velocity at each energy in bins of 0.005 meV, on up to eight randomly shifted k-meshes.", "BoltzTraP2 interpolated the bands from 414 k-points that symmetry leaves distinct, and misses further points near the edges by about 1 meV. The crystal's lattice planes lie up to 8.7 Å apart, so each k-point near a band edge was put on a line of 20 across the zone, at right angles to those planes. As a check, the sums were repeated with lines of half as many, and with a Fourier series that is smoother from one line to the next, each time with other random shifts. That changes the given tables of Seebeck coefficients and conductivities by 1% or less, with a coefficient's size taken as at least 86 μV/K and at most 500.", "The highest power factor is sought among the dopings of 10¹⁷ to 10²¹ per cm³ that give the coefficient the carriers' own sign, and leave the Fermi level within 0.5 eV of the gap. At 300, 600 and 900 K it is still rising at one of those limits."]}, "run_times": {"this_property": ["r²SCAN single point, 2 runs (6 atoms): 4 s (144 k-points) and 8 s (540 k-points) on 4 vCPUs (AMD EPYC).", "r²SCAN single point with band energies, 3 runs (6 atoms, 144 k-points): from 5 s (bands at 21 k-points) to 9 s (bands at 70 k-points) on 4 vCPUs (AMD EPYC), summing to 19 s.", "r²SCAN+SOC single point with band energies, 4 runs (6 atoms, 144 k-points): from 11 s (bands at 60 k-points) to 52 s (bands at 143 k-points) on 16 vCPUs, summing to 2.0 min.", "r²SCAN+SOC single point with band energies, 2 runs (6 atoms, 144 k-points): 15 s (bands at 15 k-points) and 26 s (bands at 10 k-points) on 4 vCPUs (AMD EPYC).", "Gaussian-process model of a hybrid's correction to the bands, 3 runs: 1 to 2 s each on 4 vCPUs (AMD EPYC), summing to 5 s.", "HSE06+SOC single point with band energies, 2 runs (6 atoms, 50 k-points, light settings): 2.9 min (bands at 20 k-points) and 3.7 min (bands at 25 k-points) on 16 vCPUs.", "BoltzTraP2, band interpolation and Boltzmann transport, 3 runs (6 atoms, 12 bands): from 19 s (214 irreducible k-points) to 38 s (414 irreducible k-points) on 4 vCPUs (AMD EPYC), summing to 85 s.", "BoltzTraP2, band interpolation and search for valleys (6 atoms, 12 bands, 135 irreducible k-points): 4 s on 4 vCPUs (AMD EPYC).", "Together these used 2.5 vCPU-hours."]}}